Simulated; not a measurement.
{"formula": "SrRhCuSb2", "space_group": "P4/nmm", "property": "electric field gradients and quadrupole couplings", "method": {"name": "r²SCAN", "program": "dft", "known_error": "In our tests on 74 crystals, 83 quadrupole couplings of various elements lay typically 10% from the measured ones, and within 25% four times in five, though small ones can be far off."}, "notes": ["The gradients are for atoms at rest. Vzz is the tensor's principal value of largest size. A coupling is the size of eQVzz/h, for the isotope's tabulated quadrupole moment Q (Stone, IAEA, INDC(NDS)-0833, 2021). A site's number counts its element's sites in the structure's order.", "Spin–orbit coupling is left out, which can move the gradients at and beside Sb. In our tests it moved some heavy elements' by next to nothing, and Bi's in Bi₂Se₃ by over half."], "caution": "Some of these results are doubtful; see the notes after them.", "values": {"sites": {"Sr": {"Vzz_1e21_V_per_m2": 2.6, "asymmetry": 0.0, "isotope": "87Sr", "quadrupole_coupling_size_MHz": 19.2, "highest_NQR_line_MHz": 3.2}, "Rh": {"Vzz_1e21_V_per_m2": -5.67, "asymmetry": 0.0}, "Cu": {"Vzz_1e21_V_per_m2": -1.24, "asymmetry": 0.0, "Vzz_axis": "along c", "isotope": "63Cu", "quadrupole_coupling_size_MHz": 6.59, "highest_NQR_line_MHz": 3.3}, "Sb1": {"Vzz_1e21_V_per_m2": -16.2, "asymmetry": 0.0, "isotope": "121Sb", "quadrupole_coupling_size_MHz": 212, "highest_NQR_line_MHz": 63.7}, "Sb2": {"Vzz_1e21_V_per_m2": 1.56, "asymmetry": 0.0, "isotope": "121Sb", "quadrupole_coupling_size_MHz": 20.5, "highest_NQR_line_MHz": 6.16}}}, "structure": {"origin_choice": 2, "cell": {"a": 4.576, "c": 10.684}, "sites": [["Sr", "2c", 0.25, 0.25, 0.2422], ["Rh", "2c", 0.25, 0.25, 0.6199], ["Cu", "2a", 0.75, 0.25, 0], ["Sb", "2b", 0.75, 0.25, 0.5], ["Sb", "2c", 0.25, 0.25, 0.8671]], "relaxed_in": "r²SCAN", "starting_structure": "a calculated one from the Open Quantum Materials Database"}, "ground_state": {"method": "r²SCAN", "program": "dft", "energy_above_hull_meV_per_atom": 47, "magnetic_order": "none"}, "notes_on_the_results": {"notes": ["By Löwdin's projections, Cu's d orbitals hold 9.78 electrons, and dxy + dx²−y² − (dxz + dyz)/2 − dz² is 0.00, with z along the axis of Vzz. These counts move charge from anions to cations, so they compare only between sites with like neighbours, and to about 0.03 electron. A positive imbalance makes Vzz more positive, but uneven p orbitals, which aren't counted, often outweigh it.", "At Sr, Rh, Sb1 and Sb2, a coarser mesh of k-points may change the gradient by up to a quarter, or by 0.04 × 10²¹ V/m² where it is small."]}, "run_times": {"this_property": ["r²SCAN single point with electric field gradients (10 atoms, 1,800 k-points): 16 s on 16 vCPUs (AMD EPYC).", "r²SCAN single point with electric field gradients (10 atoms, 784 k-points): 42 s on 4 vCPUs (AMD EPYC).", "r²SCAN single point (10 atoms, 384 k-points): 34 s on 4 vCPUs (AMD EPYC).", "Together these used 9.3 vCPU-minutes."]}}